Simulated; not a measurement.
{"formula": "Ca2MoO4", "space_group": "Pbca", "property": "orbital make-up of the electronic states", "method": {"name": "r²SCAN+U (U = 2.7 eV on Mo), with Löwdin's projections of the states", "program": "our DFT code", "known_error": "In our tests on eleven compounds of Cr to Ni, VASP's U, which acts on other orbitals than our DFT code's, gave the d states 1 to 9 points more of the valence edge, in one made the lowest empty state another band's, and moved the d states' centre up by up to 0.4 eV and the anion's p down by up to 0.6 in the five where those were compared, while another choice of orbitals often changes a share by 10 to 60% of itself."}, "notes": ["Our DFT code projects the states on free atoms' orbitals, made orthogonal by Löwdin's method, and our own script averages over energy, so counts and shares are approximate.", "A shell's centre is the mean energy of the middle 80% of its filled states, over all its element's atoms, and its marks are the means around their 10% and 90% points. Its count includes its share of the bonds, so a formally empty shell has one too.", "What a shell has below the lowest energy that is counted, as in the 2s bands of N, O and F, is left out, so its count can be short.", "Energies are from the valence-band top, and states are counted down to −12 eV. A shell may have gaps between its marks, so its centre is a mean and needn't be a level. Weight in a distant band can pull a mark far out, and the centre too.", "The U lowers the filled states of the shell that it acts on and raises the empty ones, so these figures depend on its size.", "The shares of the highest filled and the lowest empty state are means over any states that are degenerate with them. Those within 0.3 eV can differ, since a flatter band nearby can outweigh that state.", "The rest of the states lies in shells that aren't named, such as most elements' outer s, or in no orbital, as between the atoms. Most metals' empty p shells aren't projected on, so their neighbours' counts and shares take in part of that weight.", "The empty d shell of Ca is projected on for the shares, and not for the counts.", "The d shell of Ca is wide enough to take in part of the neighbours' states, so its weight in the filled states can be too high.", "The remaining notes are on the crystal's structure and ground state.", "The gap in r²SCAN+U may be too narrow, but a U on Mo or W can also open a gap in a crystal that is really a metal.", "r²SCAN+U can choose the wrong magnetic order, or give one to a crystal that really has none."], "caution": "The crystal's structure or ground state is in some doubt; see the notes after the results.", "structure": {"cell": {"a": 5.575, "b": 5.692, "c": 11.647}, "sites": [["Ca", "8c", 0.0089, 0.0553, 0.35], ["Mo", "4a", 0, 0, 0], ["O", "8c", 0.0875, 0.0356, 0.8334], ["O", "8c", 0.1971, 0.2103, 0.5333]], "relaxed_in": "r²SCAN+U (U = 2.7 eV on Mo)", "starting_structure": "a calculated one from the Alexandria database"}, "values": {"filled_shells": {"Mo 4d": {"electrons_per_atom": 3.8, "centre_eV": -3.91, "lower_mark_eV": -6.1, "upper_mark_eV": -0.2}, "O 2p": {"electrons_per_atom": 5.2, "centre_eV": -3.47, "lower_mark_eV": -5.5, "upper_mark_eV": -2.0}}, "shares_within_0.3_eV_of_the_valence_band_top_percent": {"Mo 4d": 50, "O 2p": 43, "Ca 3d": 4, "the rest": 3}, "shares_within_0.3_eV_of_the_conduction_band_bottom_percent": {"Mo 4d": 70, "O 2p": 21, "Ca 3d": 5, "the rest": 4}, "shares_of_the_highest_filled_state_percent": {"Mo 4d": 48, "O 2p": 48, "Ca 3d": 2, "the rest": 2}, "shares_of_the_lowest_empty_state_percent": {"Mo 4d": 68, "O 2p": 22, "Ca 3d": 7, "the rest": 3}}, "ground_state": {"method": "r²SCAN+U", "program": "our DFT code", "energy_above_hull_meV_per_atom": 22, "magnetic_order": "antiferromagnetic"}, "notes_on_the_results": {"notes": ["The remaining notes are on the crystal's structure and ground state.", "The electrons with a U may settle in several states, and this is the lowest that a search found in this cell."]}, "run_times": {"this_property": ["Our DFT code, r²SCAN+U single point with density of states, 2 runs (28 atoms, 75 k-points, 500-point k-mesh for the density of states, spin-polarised): 2.0 min each on 16 vCPUs (AMD EPYC).", "Of these, the runs added for the analysis of the shells (methods run: r²SCAN+U) used 33 vCPU-minutes.", "Of these, the runs added for the analysis of the band edges (methods run: r²SCAN+U) used 33 vCPU-minutes.", "A calculation may also rest on runs that weren't added for it."]}}